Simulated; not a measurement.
{"formula": "NaCeIn2I6", "space_group": "R3", "property": "Bader charges", "method": {"name": "r²SCAN+U (U = 1 eV on Ce), with Bader's analysis of the density", "program": "our DFT code", "known_error": "In our tests on over 100 crystals, our DFT code's and VASP's mean charges of an element differed by 0.01 e in the median, and by about 0.3 e at most, in perchlorates, where our DFT code's match a calculation with all the electrons."}, "notes": ["A Bader charge is not an oxidation state: in a salt it's usually smaller, and in an alloy it also counts how the atoms share the space.", "Our own script averages the atoms' charges, and gives any maximum of the density on a bond between two like atoms of a non-metal or metalloid to those atoms.", "The values leave out spin–orbit coupling.", "The remaining notes are on the crystal's structure and ground state.", "The ground state leaves out spin–orbit coupling, which may narrow its gap.", "In our tests on UO₂, CeO₂ and CeF₃, the gap in r²SCAN+U was about 1 to 3 eV too narrow (against the measured gaps in Chen and Kaltsoyannis, J. Phys. Chem. C 126, 11426, 2022; Lukens et al., Chemical Science, 2023; and Itoh et al., Journal of Luminescence, 2009).", "r²SCAN+U can choose the wrong magnetic order, or give one to a crystal that really has none."], "caution": "The crystal's structure or ground state is in some doubt; see the notes after the results.", "structure": {"cell": {"a": 8.522, "c": 21.514}, "sites": [["Na", "3a", 0, 0, 0], ["Ce", "3a", 0, 0, 0.495], ["In", "3a", 0, 0, 0.2918], ["In", "3a", 0, 0, 0.7972], ["I", "9b", 0.067, 0.3404, 0.5722], ["I", "9b", 0.0642, 0.7084, 0.0707]], "relaxed_in": "r²SCAN+U (U = 1 eV on Ce)", "starting_structure": "a calculated one from the Alexandria database"}, "values": {"mean_charges_e": {"Na": 0.88, "Ce": 1.86, "In": 0.67, "I": -0.68}, "mean_basin_volumes_Å3": {"Na": 10.6, "Ce": 22.6, "In": 34.8, "I": 55.4}}, "ground_state": {"method": "r²SCAN+U", "program": "our DFT code", "energy_above_hull_meV_per_atom": 31, "magnetic_order": "ferromagnetic", "kind_of_order_is_decided_in_this_method": false}, "notes_on_the_results": {"notes": ["The basins leave out 4% of the cell, where the density is under 0.001 electrons per bohr³.", "The remaining notes are on the crystal's structure and ground state.", "The magnetic order is undecided, since the lowest states are too close to rank with confidence. The spins lie 8.5 Å or more apart and hardly couple, so they would be paramagnetic at all but the lowest temperatures."]}, "run_times": {"this_property": ["Our DFT code, r²SCAN+U single point with Bader charges (10 atoms, 128 k-points, spin-polarised): 4.2 min on 16 vCPUs (Intel Xeon)."]}}